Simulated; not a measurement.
{"formula": "BaCaGaGeN", "space_group": "P2_1/m", "property": "relaxed structure and formation energy", "method": {"name": "r²SCAN", "program": "dft", "known_error": "On compounds other than oxides and halides in our tests, it missed measured formation enthalpies by 0.06 eV per atom and volumes by 1.6% on average. Its competing phases and elements may have used one too. Put on one zero, their energies agreed within 0.13 meV per atom in nine of ten, but about one magnetic run in fifty ended in another state."}, "notes": ["A learned potential took the relaxation's first steps, and DFT finished it. No distortion of lower symmetry was looked for, except any that an order of spins or orbitals brings, so the crystal may be unstable against one.", "The hull is built from a list of measured and predicted phases of these elements, in the same method. Most of those were relaxed by a learned potential and then loosely by DFT, which in a few left the potential's cell as it was.", "Our list of phases has no other structure of this formula, so none was compared."], "caution": "Some of these results are doubtful; see the notes after them.", "structure": {"cell": {"a": 6.963, "b": 4.037, "c": 8.703, "beta": 108.2}, "sites": [["Ba", "2e", 0.2128, 0.25, 0.4625], ["Ca", "2e", 0.1743, 0.25, 0.8783], ["Ga", "2e", 0.5385, 0.25, 0.2136], ["Ge", "2e", 0.6725, 0.25, 0.8224], ["N", "2e", 0.8237, 0.25, 0.3041]], "relaxed_in": "r²SCAN", "before_relaxation": {"source": "a calculated one from the Open Quantum Materials Database", "space_group": "P2_1/m", "cell": {"a": 6.997, "b": 4.052, "c": 8.734, "beta": 108.21}, "sites": [["Ba", "2e", 0.2154, 0.25, 0.464], ["Ca", "2e", 0.1731, 0.25, 0.8773], ["Ga", "2e", 0.538, 0.25, 0.2128], ["Ge", "2e", 0.6776, 0.25, 0.8239], ["N", "2e", 0.8239, 0.25, 0.3039]]}}, "values": {"formation_energy_eV_per_atom": -0.753, "energy_above_hull_meV_per_atom": 61, "cohesive_energy_eV_per_atom": 3.88, "band_gap_eV": 0.0, "states_at_fermi_level_per_eV_per_atom": 0.016, "unenhanced_sommerfeld_coefficient_mJ_per_K2_per_mol_of_atoms": 0.04, "density_g_per_cm3": 4.77, "volume_Å3_per_atom": 23.24, "magnetic_order": "none", "dimensions_of_bonding": 3, "is_polar": false, "nearest_neighbours_Å": {"Ga–N": 1.89, "Ga–Ge": 2.46, "Ca–N": 2.57, "Ba–N": 2.63}, "neighbours": {"Ba": "3 N (1 at 2.63 and 2 at 2.93 Å), 3 Ga (2 at 3.46 and 1 at 3.59 Å) and 2 Ge at 3.48 Å [1 more Ge at 3.71 Å]", "Ca": "2 N at 2.57 Å (103° apart), 3 Ga (2 at 3.12 and 1 at 3.21 Å) and 3 Ge (2 at 3.20 and 1 at 3.37 Å) [1 more Ge at 3.65 Å]", "Ga": "1 N at 1.89 Å, 2 Ge at 2.46 Å, 3 Ca (2 at 3.12 and 1 at 3.21 Å) and 3 Ba (2 at 3.46 and 1 at 3.59 Å)", "Ge": "2 Ga at 2.46 Å (110° apart), 3 Ca (2 at 3.20 and 1 at 3.37 Å) and 2 Ba at 3.48 Å [1 more Ca at 3.65 Å]", "N": "1 Ga at 1.89 Å, 2 Ca at 2.57 Å and 3 Ba (1 at 2.63 and 2 at 2.93 Å) [NGaCa₂Ba₃ octahedron, uneven bonds, angles 85 to 103°]"}, "shortest_distances_of_other_pairs_Å": {"Ba–Ca": 3.71, "Ba–Ba": 3.81}, "lowest_mixture_of_other_formulas": [{"formula": "Ca2GeN2", "space_group": "P4_2/mbc", "share_of_atoms": 0.385, "formation_energy_eV_per_atom": -0.97, "structure_is_from": "the Materials Project"}, {"formula": "Ba3Ga2Ge2", "space_group": "Immm", "share_of_atoms": 0.323, "formation_energy_eV_per_atom": -0.68, "structure_is_by_analogy": true}, {"formula": "Ba2Ga3Ge", "space_group": "Fmmm", "share_of_atoms": 0.185, "formation_energy_eV_per_atom": -0.638, "structure_is_from": "OQMD"}, {"formula": "Ca3GaN3", "space_group": "P6_3/m", "share_of_atoms": 0.108, "formation_energy_eV_per_atom": -0.964, "structure_is_from": "the Materials Project"}], "energy_above_that_mixture_meV_per_atom": 61}, "notes_on_the_results": {"notes": ["The states at the Fermi level are averaged over about 0.1 eV. The mesh of k-points doesn't resolve so few, so they and the Sommerfeld coefficient are only rough.", "Through its 3 N, Ba shares edges with 2 Ba, and corners with 2 Ba (Ba–N–Ba 87°). That count leaves out Ca, Ga and Ge.", "The formation energy is relative to bcc Ba, fcc Ca, α-Ga, diamond Ge and N₂ molecules.", "No moments survive from a start with parallel spins.", "Any gap is under 0.05 eV, as the valence and conduction bands touch or nearly do. They are at most 0.04 eV apart.", "Its bands, in r²SCAN, touch or overlap only slightly, and that functional can close a real gap."]}, "run_times": {"relaxation_and_ground_state": ["The learned potential PET-MAD, first guess at the structure, which DFT may not use (10 atoms): 18 s on 4 vCPUs (AMD EPYC).", "r²SCAN single point, 4 runs (10 atoms): from 11 s (48 k-points, light settings) to 17 s (168 k-points) on 4 vCPUs (AMD EPYC), summing to 56 s.", "r²SCAN single point (10 atoms, 360 k-points): 11 s on 16 vCPUs (AMD EPYC).", "r²SCAN relaxation (10 atoms, 96 k-points, 7 steps): 17 s on 16 vCPUs (AMD EPYC).", "r²SCAN single point with band energies (10 atoms, 96 k-points, bands at 165 k-points): 11 s on 16 vCPUs (AMD EPYC).", "r²SCAN single point with band energies, 3 runs (10 atoms, 96 k-points): from 13 s (bands at 7 k-points) to 20 s (bands at 15 k-points) on 4 vCPUs (AMD EPYC), summing to 52 s.", "Together these used 19 vCPU-minutes."]}}